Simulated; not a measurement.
{"formula": "La2O2Se", "space_group": "P-3m1", "property": "point defect", "of": {"defect": "Se vacancy"}, "method": {"name": "HSE06 supercell at one k-point, with the atoms held where r²SCAN left them after a search in PBEsol, and corrected for its size", "program": "VASP 6.6.1, with our DFT code for the band gap and the permittivities, and pydefect 0.10.1 for the correction", "known_error": "Seven anion vacancies' levels were 0.5 eV from measured ones on average."}, "notes": ["Charges from +2 to 0 were calculated, in a supercell of 50 atoms whose images lie 10.1 Å apart. There, at one mean-value k-point, away from Γ, VASP relaxed five defect structures with PBEsol, and then, with r²SCAN, the best at each charge that the defect held. A relaxation stops, often at its first step in the second functional, once it is predicted to gain under 4 meV more in the first or 8 meV in the second, and that gain is counted. One that runs out of steps may have up to 50 meV left. The size correction (after Kumagai and Oba) uses a static permittivity of 15.7 to 16.2 by axis.", "The remaining notes are on the crystal's structure and ground state.", "The gap in r²SCAN is typically 20 to 30% too narrow, by our tests."], "caution": "Some of these results are doubtful; see the notes after them.", "values": {"host_band_gap_eV": 3.38, "stable_charges": null, "transition_levels": [{"charges": "+2/+1", "above_valence_band_eV": 1.88, "below_conduction_band_eV": 1.51}, {"charges": "+1/0", "above_valence_band_eV": 2.88, "below_conduction_band_eV": 0.5}]}, "structure": {"cell": {"a": 4.093, "c": 7.172}, "sites": [["La", "2d", "1/3", "2/3", 0.2885], ["O", "2d", "1/3", "2/3", 0.6236], ["Se", "1a", 0, 0, 0]], "relaxed_in": "r²SCAN", "starting_structure": "a measured one from the Crystallography Open Database"}, "ground_state": {"method": "r²SCAN", "program": "our DFT code", "energy_above_hull_meV_per_atom": 0, "magnetic_order": "none"}, "notes_on_the_results": {"notes": ["VASP then ran HSE06 on three of the defect's structures and on the perfect cell, with the atoms held. Those are the states that were stable in r²SCAN or might become so, and the hybrid hasn't tested any other charge. The valence-band top is the perfect cell's highest level, moved by r²SCAN's step from its k-point to the true top, and the gap of 3.4 eV is HSE06's by our DFT code.", "The study in r²SCAN has these doubts. A separate search, for the crystal's doping limits, found this defect lower, with a formation energy at the valence-band top of 3.50 eV at a charge of −1. So which charges are stable isn't settled, nor is any level or energy that this undercuts. The hybrid ran only on its structures, so a level beside a charge of −1 isn't settled here either.", "As the Fermi level rises through the gap, the defect's charge seems to go from +2 to +1, then 0. (+2/+1) lies 1.88 eV above the valence-band top and 1.51 eV below the conduction-band bottom. (+1/0) lies 2.88 eV above the valence-band top and 0.50 eV below the conduction-band bottom. No negative state was found to be stable in the gap.", "Counting from the valence-band top, the study from r²SCAN's energies, in the same gap, has (+2/+1) at 1.77 eV; (+1/0) at 2.83 eV.", "At a charge of +2, its 6 nearest La (at first 3.14 Å away) move about 0.15 Å outwards, and its 6 nearest O (at first 3.59 Å away) move about 0.05 Å inwards. At a charge of +1, with one unpaired electron and 77% of the atoms' spin on six La, its 6 nearest La (at first 3.14 Å away) move about 0.05 Å outwards, and its 6 nearest O (at first 3.59 Å away) move about 0.05 Å inwards. At a charge of 0, its 6 nearest La (at first 3.14 Å away) move by under 0.05 Å on average, and its 6 nearest O (at first 3.59 Å away) move by under 0.05 Å on average.", "Much of the conduction-band bottom lies on La, whose 4f levels r²SCAN misplaces, so the defect's levels are less sure than usual. No run was made at a negative charge, since the search stops where PBEsol shows no level of the defect's own for more electrons, so such a state isn't ruled out.", "HSE06 often makes so wide a gap too narrow, by a few tenths of an eV or, in the widest, by over 2 eV, so levels may lie further from one edge or both than is given, and one just inside the true gap may be missed."]}, "run_times": {"this_property": ["Our DFT code, r²SCAN single point (5 atoms, 144 k-points): 4 s on 4 vCPUs (Intel Xeon 6975P-C).", "Our DFT code, HSE06 single point (5 atoms, 144 k-points): 18 s on 16 vCPUs (AMD EPYC).", "Our DFT code, r²SCAN single point with band energies (5 atoms, 196 k-points, bands at 4 k-points): 6 s on 4 vCPUs (Intel Xeon Platinum 8375C).", "Our DFT code, r²SCAN DFPT Γ-point phonons, permittivity and Born charges with their ground state (5 atoms, 196 k-points, further k-points of its own for the field's response): 12 s on 16 vCPUs (AMD EPYC).", "pydefect, finite-size charge corrections, 7 runs: 2 to 4 s each on 4 vCPUs, summing to 18 s.", "Its runs, timed or not, include those on the perfect crystal, and the semilocal search for the defect's structures."]}}